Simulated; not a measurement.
{"formula": "Ba8AgAu5", "space_group": "I-4", "property": "orbital make-up of the electronic states", "method": {"name": "r²SCAN, with Löwdin's projections of the states", "program": "our DFT code", "known_error": "In our tests on 61 crystals, our DFT code and VASP agreed within 0.05 eV on a centre and 1 point on a share nine times in ten, but another choice of orbitals often changes a share by 10 to 60% of itself, and typically moves a centre by 0.1 eV, or by 0.3 for an early metal's d and 0.7 for a metal's p."}, "notes": ["Our DFT code projects the states on free atoms' orbitals, made orthogonal by Löwdin's method, and our own script averages over energy, so counts and shares are approximate.", "A shell's centre is the mean energy of the middle 80% of its filled states, over all its element's atoms, and its marks are the means around their 10% and 90% points. Its count includes its share of the bonds, so a formally empty shell has one too.", "Energies are from the Fermi level, and states are counted down to −12 eV, or −17 for Ba 5p. A shell may have gaps between its marks, so its centre is a mean and needn't be a level. Weight in a distant band can pull a mark far out, and the centre too.", "Densities of states are of both spins, and are converged to about 5%, except beside narrow peaks and in dips. Those at the Fermi level are averaged over about 0.1 eV, so beside a steep edge they take in its tail.", "The rest of the states lies in shells that aren't named, such as most elements' outer s, or in no orbital, as between the atoms. Most metals' empty p shells aren't projected on, so their neighbours' counts and shares take in part of that weight.", "The empty d shell of Ba is projected on for the shares, and not for the counts.", "The d shell of Ba is wide enough to take in part of the neighbours' states, so its weight at the Fermi level can be too high.", "These states are calculated without spin–orbit coupling, which would split Au 5d and Ba 5p."], "values": {"filled_shells": {"Ba 5p": {"electrons_per_atom": 6.0, "centre_eV": -14.53, "lower_mark_eV": -14.8, "upper_mark_eV": -14.3}, "Ag 4d": {"electrons_per_atom": 9.9, "centre_eV": -5.17, "lower_mark_eV": -5.2, "upper_mark_eV": -5.0}, "Au 5d": {"electrons_per_atom": 9.9, "centre_eV": -4.75, "lower_mark_eV": -4.9, "upper_mark_eV": -4.6}}, "states_at_the_fermi_level_per_eV_per_atom": 0.96, "mean_states_per_eV_per_atom_in_ranges_from_the_fermi_level": {"−1.5 to 0 eV": 0.48, "−0.3 to 0 eV": 0.49, "0 to 0.3 eV": 0.89, "0 to 1.5 eV": 1.23}, "shares_at_the_fermi_level_percent": {"Ba 5d": 69, "Au 5d": 2, "the rest": 29}, "states_at_the_fermi_level_per_eV_per_atom_of_its_element": {"Ba 5d": 1.15, "Ag 4d": 0.039, "Au 5d": 0.051}}, "structure": {"cell": {"a": 10.146, "c": 10.121}, "sites": [["Ba", "8g", 0.0626, 0.1891, 0.3142], ["Ba", "8g", 0.0635, 0.3163, 0.9366], ["Ag", "2a", 0, 0, 0], ["Au", "2c", 0, 0.5, 0.25], ["Au", "8g", 0.1264, 0.2506, 0.6257]], "relaxed_in": "r²SCAN", "starting_structure": "a calculated one from the Alexandria database"}, "ground_state": {"method": "r²SCAN", "program": "our DFT code", "energy_above_hull_meV_per_atom": 11, "magnetic_order": "none"}, "notes_on_the_results": {"notes": ["Within 1.5 eV of the Fermi level the density of states, per eV and atom and averaged over about 0.1 eV, is highest (1.71) at +0.70 eV. It stays above half of that from +0.23 to +1.43 eV. Unaveraged, it is under 0.002, as in a gap or a very light band, from about −2.63 to −1.23 eV."]}, "run_times": {"this_property": ["Our DFT code, r²SCAN single point with density of states, 2 runs (14 atoms, 5×5×5 k-mesh, 9×9×9 k-mesh for the density of states): 87 s to 2.1 min each on 16 vCPUs (AMD EPYC).", "Of these, the runs added for the analysis of the shells (methods run: r²SCAN) used 34 vCPU-minutes.", "Of these, the runs added for the analysis of the Fermi level (methods run: r²SCAN) used 23 vCPU-minutes.", "A calculation may also rest on runs that weren't added for it."]}}